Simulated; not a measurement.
{"formula": "Rb3CaSn2Br9", "space_group": "P-3m1", "property": "refractive index and optical absorption", "method": {"name": "r²SCAN+rVV10 by independent particles, moved to HSE06's gap, without excitons, local fields, phonons or spin–orbit coupling", "program": "dft", "known_error": "In our tests on 54 crystals with direct gaps over 1.2 eV, it missed the refractive index measured below the gap by 3% on average, while Abbe numbers were about a quarter too high, and absorption near the edge was often only half the measured."}, "notes": ["The onsets share the error of HSE06's gap. In our tests on 31 oxides and halides of Zn, Cd, Ga, In, Ge, Sn or Sb, HSE06's gap was nearly always narrower than the measured one, by 0.55 eV on average.", "The remaining notes are on the crystal's structure and ground state.", "The gap of a halide in r²SCAN+rVV10 is typically 25 to 35% too narrow, by our tests.", "With spin–orbit coupling a gap in r²SCAN+rVV10 is usually too narrow, so it needn't be nearer the real one than the gap without."], "caution": "Some of these results are doubtful; see the notes after them.", "structure": {"cell": {"a": 8.095, "c": 9.962}, "sites": [["Rb", "1a", 0, 0, 0], ["Rb", "2d", "1/3", "2/3", 0.3521], ["Ca", "1b", 0, 0, 0.5], ["Sn", "2d", "1/3", "2/3", 0.8336], ["Br", "3e", 0.5, 0, 0], ["Br", "6i", 0.165, 0.835, 0.6622]], "relaxed_in": "r²SCAN+rVV10", "starting_structure": "a calculated one from the Alexandria database"}, "values": {"refractive_index_at_long_wavelengths": 2.0, "electronic_permittivity": 3.99, "refractive_index_at_589_nm": 2.16, "refractive_index_at_589_nm_by_polarisation": {"across c": 2.16, "along c": 2.15}, "birefringence_at_long_wavelengths": 0.001, "birefringence_at_589_nm": 0.005, "abbe_number": null, "onset_of_direct_absorption_at_1_per_μm_eV": 2.69, "onset_above_band_gap_eV": 0.1, "onset_of_direct_absorption_at_10_per_μm_eV": 3.02, "direct_absorption_at_589_nm_per_μm": 0, "efficiency_of_an_ideal_solar_cell_0.5_μm_thick_by_direct_absorption_percent": 8.9}, "ground_state": {"method": "r²SCAN+rVV10", "program": "dft", "energy_above_hull_meV_per_atom": 72, "magnetic_order": "none"}, "notes_on_the_results": {"notes": ["Every transition is moved up by 0.34 eV, which makes the least direct gap 2.59 eV, as in HSE06. That is also its band gap.", "The transition across r²SCAN+rVV10's least direct gap, at Γ, is allowed: its Kane energy 2|p|²/m is 2.10 eV, as a mean over polarisations (0.00 across c and 6.3 along c).", "Some polarisation reaches 1 per μm at 2.61 eV, and at 2.86 eV all of them do, a spread of 0.25 eV. By axis, it is first reached at 2.86 eV across c and 2.61 eV along c.", "Up to 10 eV, the mean ε₂, smoothed by 0.1 eV, has 6 peaks, of which the lowest in energy and the most prominent are 4.4 at 3.7 eV, 2.8 at 4.7 eV, 4.1 at 6.1 eV and 4.8 at 8.4 eV.", "The mean index rises by 0.1991 from 656 to 486 nm, for an Abbe number of 5.8, which doesn't count, since the crystal absorbs at or near those wavelengths.", "Sunlight (AM1.5G) offers 5.1 mA/cm² above the band gap of 2.59 eV, of which a film 500 nm thick on a mirror, with no reflection at its front, absorbs 4.2. With only the radiative loss of a perfect absorber with that gap, a film's efficiency would be 8.9%.", "Spin–orbit coupling, which is left out, narrows the least direct gap by 0.15 eV, and may move the onsets by as much."]}, "run_times": {"this_property": ["HSE06 single point with band energies (15 atoms, 18 k-points, bands at 1 k-point): 25 s on 16 vCPUs (Intel Xeon).", "r²SCAN+rVV10 single point with independent-particle optics (15 atoms, 36 k-points, 164 bands, k·p interpolation between the k-points): 95 s on 4 vCPUs (Intel Xeon).", "r²SCAN+rVV10 single point with independent-particle optics (15 atoms, 36 k-points, 1 k-point for the optics, 37 empty bands): 56 s on 4 vCPUs (Intel Xeon).", "Together these used 17 vCPU-minutes."]}}